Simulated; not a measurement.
{"step": "AlCl3* → AlCl2* + Cl*", "covered_by": "Cl*, 6 in the cell, or 6.6 a nm²", "face": "CoAl(110)", "about": "Part of a network of reactions for the thermal atomic layer deposition of CoAl on itself. The slab was cut from the crystal at rev-vdW-DF2's lattice (a = 2.839 Å), and is 6.2 Å thick, with its lowest 50% of atoms held and Al and Co outermost. It's the face that NiAl and RhAl have lowest in rev-vdW-DF2, and its surface energy is 5% above that of CoAl's own lowest, (210), at the middle of the film's range of chemical potentials. In rev-vdW-DF2's tests of this slab with Cl, CO and an adatom, a finer k-mesh than the energies' moved an energy of adsorption by up to 0.02 eV (0.8%), a wider cell (where the site was the same) by 0.006 eV (0.3%), and more held layers by 0.04 eV (1.9%), where the percentages are of those energies' mean size. The clean slab has no moment in rev-vdW-DF2, but r²SCAN+rVV10 has a magnetic state that is 41 meV an atom lower, which isn't used.", "method": "Plane-wave PAW DFT in our DFT code. rev-vdW-DF2 made the structures and vibrations, from starts that learned potentials proposed, and r²SCAN+rVV10, optB88-vdW and RPBE are single points on those structures. optB88-vdW is close kin to rev-vdW-DF2, so their agreement shows little. RPBE has no dispersion, so it binds large fragments too weakly, to the slab and to each other. A star marks what is adsorbed. Energies are electronic, with no zero-point energy unless they say so. PET-MAD ran with D3 dispersion. The slab is Al32Co32, with its lowest 32 atoms held, in a cell of 0.91 nm² by 22.5 Å, with a dipole correction. Its k-mesh is 2×2 shifted for structures and 3×3 shifted for energies, which are extrapolated from a Gaussian smearing of 0.2 eV. Each energy had a search for lower electronic states. rev-vdW-DF2's also tested for a magnet, and the other methods have spin only where it found one. In a bond or a structure the slab's atoms are marked (s) and the layer's (l), and z is from the slab's highest atom under the layer alone. Atoms count as bonded within 1.22 times the sum of their covalent radii plus 0.1 Å, and hollows of different stacking aren't told apart. Wavenumbers are with the slab held still, so by the reduced mass the stretch of a bond to one of its atoms is too low, by up to about half where that atom is much the lighter. The layer is held still too, so the stretch of a heavy atom's bond to one of its light atoms can be several times too low. The layer's copies are spectators, and whatever the equation names is added to them. Every structure has that same count, which stay whole on the slab but are arranged anew, and its energy is taken against the layer alone, as its own search arranged it, which needn't be the lowest way. What is added can squeeze the spectators into the rest of a small cell, which can cost more than on a wide face at this coverage. Only a metal atom that is added, bare or in a complex, may bond to spectators, and not if one of its ligands is their like. Any other bond to one counts as another species, and so as another step. Whether such a layer would form, or last at a process's temperature, isn't tested here. Each reactant and product is at its lowest found, in a cell of its own with the whole layer. But AlCl3* was sought by landing the free molecule, so a lower form may lie behind a barrier. A path may pass through such a form, and the values still count from the given one.", "the_layer_alone_in_rev-vdW-DF2": {"copies_by_their_bonds": {"Cl to 2 Al and 1 Co": 2, "Cl to 1 Al and 2 Co": 2, "Cl to 1 Al and 1 Co": 2}}, "search": "The learned potential PET-MAD began 18 scans and 40 guesses with the bonds half made, tried tops in 64 further arrangements of the spectators, and refined the lowest. DFT tried 2 of its lowest paths, and a lower one may exist. Moves between sites, of the spectators too, are taken to be faster than the step.", "known_errors": ["Against 15 barriers of small molecules on Ru, Rh, Ir and NiAl, derived from measurements (three are those of functionals that match molecular beams, one of them RPBE), the mean absolute error was 0.41 eV (46% of the mean size) in rev-vdW-DF2, 0.50 (55%) in r²SCAN+rVV10, 0.35 (39%) in optB88-vdW and 0.16 (18%) in RPBE. On average rev-vdW-DF2 put the 7 from the gas 0.56 eV (77%) too low, the 5 splittings on the surface 0.29 eV (31%) too low and the 3 recombinations 0.28 eV (22%) too high. In rev-vdW-DF2, 29 differences between them of over 0.2 eV (0.87 on average) were 58% off, and 86% had the right sign. So rev-vdW-DF2 missed our pass mark (0.2 eV and 25%, with differences under 50% off and 85% right in sign). RPBE met it. Trends between faces are barely tested. No measured case had a halogen, a precursor or a large ligand, or was on Mo or a silicide.", "In all 26 whole reactions that were checked against tabulated enthalpies (of metal halides, carbonyls and RuO₄), all four methods put the way from the gaseous precursor to the film too far uphill, by a mean 1.6 to 1.9 eV a molecule (47% to 57% of the mean size). Their spread doesn't show this error, and how it's shared among the steps is unknown.", "That check is of clean faces. Among spectators only two values were checked, water's binding among O on Ru and CO's barrier to burning among O on Rh (with 0.44 of a layer, against the measured 0.5), and the mean absolute error was 0.18 eV (20% of the mean size) in rev-vdW-DF2, 0.33 (37%) in r²SCAN+rVV10, 0.18 (21%) in optB88-vdW and 0.27 (30%) in RPBE. These are too few for a pass.", "A lower arrangement may exist. A fragment that is no step's reactant has seldom had such a start.", "Of 161 random states and tops on covered faces, a search twice as long from another seed found one lower by over 0.1 eV for 29 (18%), by 1.12 eV at most, and only a higher one for 25. It found one for 1 of the 2 that had none.", "In 14 random cases with no spin in the narrower cells, VASP's r²SCAN+rVV10 gave the saddles' heights over their two ends within 0.008 eV of this program's on average (1.0% of their mean size), and 0.04 eV at worst."], "outcome": "The top is a saddle that was converged on DFT's forces, with a negative curvature along its mode. DFT relaxations from its two sides gave the structures before and after it. Those could stop at 0.05 eV/Å, so either may be a shelf and no true minimum.", "top_above_the_reactants_eV": {"covered": {"rev-vdW-DF2": 0.69, "r²SCAN+rVV10": 0.75, "optB88-vdW": 0.68, "RPBE": 0.75, "range": "0.07 eV, 10% of their mean size (0.07 eV without RPBE)"}, "clean": {"r²SCAN+rVV10": 0.2, "optB88-vdW": 0.43, "RPBE": 0.48}}, "top_above_the_free_molecule_eV": {"covered": {"rev-vdW-DF2": -0.26, "r²SCAN+rVV10": -0.24, "optB88-vdW": -0.3, "RPBE": 1.26, "range": "1.56 eV, 303% of their mean size (0.06 eV without RPBE)", "signs": "differ, but only by RPBE's"}, "clean": {"r²SCAN+rVV10": -1.87, "optB88-vdW": -1.53, "RPBE": -0.49}}, "rise_of_the_top_from_the_clean_face_eV": {"r²SCAN+rVV10": 1.63, "optB88-vdW": 1.23, "RPBE": 1.75, "signs": "agree"}, "rates": {"about": "By transition-state theory, at kT/h over the highest in free energy of the top and the two sides, with no tunnelling, diffusion or count of equivalent paths. Where two fragments meet, a constant is per site, and is to be multiplied by both coverages. The adsorbate's atoms vibrate harmonically on a rigid slab, with imaginary modes and those under 50 cm⁻¹ raised to that, which understates the entropy of what is loosely bound. They leave out the layer's own vibrations and the entropy of its arrangements. The products apart have no energy here, so no rise to them is counted.", "°C": [200, 300, 400], "forward": {"rev-vdW-DF2_zero_point_change_to_the_top_eV": -0.01, "rev-vdW-DF2_prefactor_over_the_top_at_300_°C_per_s": "2.1e+12", "log10_rate_constant_per_s": {"rev-vdW-DF2": [5.0, 6.3, 7.2], "r²SCAN+rVV10": [4.4, 5.8, 6.7], "optB88-vdW": [5.1, 6.4, 7.3], "RPBE": [4.4, 5.8, 6.8], "range": [0.7, 0.6, 0.6], "range_without_RPBE": [0.7, 0.6, 0.6]}}, "from_the_gas": {"about": "Of an ideal gas that is trapped at every collision, and then either leaves or takes this step, on 15 sites a nm². It assumes a free way to where the path begins, which may be a ready hole in the layer, so the real chance may be orders of magnitude lower.", "collisions_per_site_and_s_at_10_Pa": [7000.0, 6400.0, 5900.0], "log10_chance_per_collision_if_the_way_in_is_free": {"rev-vdW-DF2": [-2.7, -3.0, -3.2], "r²SCAN+rVV10": [-3.0, -3.2, -3.4], "optB88-vdW": [-2.3, -2.7, -2.9], "RPBE": [-19.0, -16.4, -14.6], "range": [16.7, 13.7, 11.7], "range_without_RPBE": [0.7, 0.5, 0.5]}}}, "in_rev-vdW-DF2": {"apart": {"AlCl3*": "Al to 2 Al and 1 Co; Cl to 1 Al (×2)", "Cl*": "Cl to 1 Al and 2 Co"}, "along_the_path": {"before": {"eV_against_the_top_on_the_structures_mesh": -0.68, "parting_Al1–Cl4_Å": 2.29, "bonded": "Al to 2 Al and 1 Co; Cl to 1 Al (×2)"}, "top": {"eV_against_the_top_on_the_structures_mesh": 0.0, "parting_Al1–Cl4_Å": 3.19, "bonded": "Al to 2 Al and 1 Co; Cl to 1 Al; Cl to 1 Al and 1 Co"}, "after": {"eV_against_the_top_on_the_structures_mesh": -0.11, "parting_Al1–Cl4_Å": 3.42, "bonded": "Al to 2 Al and 1 Co; Cl to 1 Al; Cl to 1 Al and 1 Co"}}, "at_the_top": {"bonds_to_the_slab_Å": {"Al1–Co(s)": [2.27], "Al1–Al(s)": [3.0, 3.02], "Cl2–Al(s)": [2.54], "Cl4–Al(s)": [2.26], "Cl4–Co(s)": [2.41]}, "own_bonds_Å": {"Al1–Cl2": 2.24, "Al1–Cl3": 2.11}, "bader_charge_e": -0.29, "bader_charges_e": {"Al1": 2.01, "Cl2": -0.82, "Cl3": -0.78, "Cl4": -0.7}, "work_function_eV": {"the_layer_alone": 5.31, "with_it": 5.81}, "moment_of_the_cell_μB": 1.3, "wavenumbers_cm-1": "53 68 100 113 135 137 147 163 217 264 379 533", "to_the_nearest_spectators_Å": ["Cl4–Cl(l) 3.15", "Cl4–Cl(l) 3.23", "Cl4–Cl(l) 3.29"], "structure_Å": "Al1 0.00 0.00 2.00; Cl2 -0.55 2.07 2.67; Cl3 -0.15 -1.22 3.71; Cl4 3.00 -1.08 1.86; Al(s) -2.19 -0.01 -0.08; Al(s) -0.56 2.30 0.14; Co(s) 0.19 -0.03 -0.26; Al(s) 2.60 0.08 -0.04; Co(s) 3.54 -2.27 -0.16; Cl(l) 4.62 -3.77 2.07; Cl(l) 6.19 -0.55 1.76; Cl(l) 1.27 -3.87 1.74"}}, "notes": ["The top's structure and vibrations were found without spin. Its single point has spin, which lowers it by 0.03 eV in rev-vdW-DF2.", "In RPBE the reactant lies above the free molecule at this structure, so barriers and rates from that state mean little there."], "doubts": ["The barrier to getting through the layer from the gas has no estimate here, and may be what limits this step.", "Some of these results are doubtful; see the notes after them."], "notes_on_the_results": {"doubts": ["AlCl3* has a moment, but r²SCAN+rVV10 would make the whole slab a magnet. So that method ran without spin, and its energy includes rev-vdW-DF2's change with spin, of -0.03 eV.", "In rev-vdW-DF2 1 of 3 starts of AlCl3* didn't stay as they were. The lowest of those bonded to a spectator, or changed or pushed off one, 0.40 eV above the given state.", "In rev-vdW-DF2 2 of 5 starts of AlCl3* on the clean face didn't stay as they were. The lowest of those became AlCl2* + Cl*, 0.40 eV below the given state, which may be short-lived.", "On PET-MAD 66 of 112 starts of AlCl3* on the clean face broke up, so it may split as it lands. Its state is only the lowest that stayed whole.", "On a rigid slab the saddle has no imaginary mode, so its lowest one is left out of the rates.", "The top has a moment, but r²SCAN+rVV10 would make the whole slab a magnet. So that method ran without spin, and its energy includes rev-vdW-DF2's change with spin, of -0.05 eV."]}, "run_times": ["a search for a fragment's layers with the learned potential PET-MAD (80 atoms): 1,915 s on 16 vCPUs (AMD EPYC).", "anneals by molecular dynamics, and relaxations with a learned potential, and not DFT (70 atoms): 101 s on one shared H100.", "relaxations with a learned potential, and not DFT (70 atoms): 1 s on one shared H100.", "rev-vdW-DF2 relaxation of a slab in our DFT code, 5 runs (70 atoms): 36 to 234 s each on 16 vCPUs (AMD EPYC, Intel Xeon).", "rev-vdW-DF2 single point on a slab in our DFT code, with a search for lower electronic states, 4 runs (70 to 74 atoms): 55 to 787 s each on 16 vCPUs (AMD EPYC, Intel Xeon).", "a search for a fragment's poses with the learned potential PET-MAD (68 atoms): 570 s on 16 vCPUs (AMD EPYC).", "a search for a step's saddles with the learned potential PET-MAD, 2 runs (68 to 74 atoms): 428 to 1,561 s each on 16 vCPUs (AMD EPYC).", "a search for a fragment's poses among spectators with the learned potential PET-MAD (74 atoms): 274 s on 16 vCPUs (Intel Xeon).", "rev-vdW-DF2 search for a saddle and its ends in our DFT code, with the learned potential PET-MAD choosing the steps (74 atoms): 570 s on 16 vCPUs (AMD EPYC).", "r²SCAN+rVV10 single point on a slab in our DFT code, with a search for lower electronic states, 2 runs (70 to 74 atoms): 139 to 165 s each on 16 vCPUs (AMD EPYC, Intel Xeon).", "optB88-vdW single point on a slab in our DFT code, with a search for lower electronic states, 2 runs (70 to 74 atoms): 33 to 305 s each on 16 vCPUs (AMD EPYC).", "RPBE single point on a slab in our DFT code, with a search for lower electronic states, 2 runs (70 to 74 atoms): 32 to 323 s each on 16 vCPUs (AMD EPYC).", "rev-vdW-DF2 force constants of an adsorbate by finite differences in our DFT code (74 atoms): 329 s on 16 vCPUs (Intel Xeon)."]}